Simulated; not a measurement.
{"formula": "Sr2V3O8", "space_group": "C2/m", "property": "infrared spectrum", "method": {"name": "r²SCAN+U (U = 1 eV on V), from the harmonic vibrations at Γ and the Born charges, with those charges from Berry phases, and with the electronic permittivity in HSE06", "program": "dft", "known_error": "In our tests of r²SCAN on 200 measured infrared and Raman lines of 41 crystals, half of the frequencies were within 1.6% and nine in ten within 7%, soft ones worst, but no intensity was compared with a measurement; none of those tests was on a magnet."}, "notes": ["In our tests HSE06's electronic permittivity was 5% below the measured one in MnO, and 7 to 25% below PBEsol+U's in four oxides.", "By symmetry, the optical modes are 10Ag + 8Bg, seen in Raman spectra alone; and 7Au + 11Bu, seen in infrared spectra alone.", "Only a few kinds of bond are examined in naming a mode's motion, so it may also stretch others.", "The lines are at their harmonic, transverse frequencies. Stability away from Γ wasn't calculated. Intensities are areas, averaged over directions and for a mole of the formula as it's written. A relative one has the largest as 100, and is null where symmetry forbids the line. Brackets give the direction of the field that is absorbed. Only the main shares of the kinetic energy are given.", "The remaining notes are on the crystal's structure and ground state.", "r²SCAN+U can choose the wrong magnetic order, or give one to a crystal that really has none.", "A U can give moments to a compound with one d electron that really has none, as it does the metal SrVO₃, and VO₂, whose ions really pair."], "caution": "Some of these results are doubtful; see the notes after them.", "structure": {"cell": {"a": 11.706, "b": 6.298, "c": 4.934, "beta": 110.93}, "sites": [["Sr", "4i", 0.2774, 0, 0.8377], ["V", "2a", 0, 0, 0], ["V", "4h", 0, 0.2707, 0.5], ["O", "4i", 0.096, 0, 0.3867], ["O", "4i", 0.3999, 0, 0.5292], ["O", "8j", 0.0959, 0.2153, 0.8792]], "relaxed_in": "r²SCAN+U (U = 1 eV on V)", "starting_structure": "a guess, made by putting other elements into another crystal's structure, and relaxing or resizing it with learned potentials"}, "values": {"infrared_active_lines": 18, "strongest_line_cm-1": 550, "its_intensity_km_per_mol": 2554, "total_intensity_km_per_mol": 14373, "highest_polar_longitudinal_frequency_cm-1": 838, "lines": [{"frequency_cm-1": 116, "symmetry": "Bg", "relative_intensity": null, "raman_active": true, "kinetic_energy": "V 49%, O 47%"}, {"frequency_cm-1": 126, "symmetry": "Bu (⊥ b)", "relative_intensity": 2, "raman_active": false, "kinetic_energy": "V 53%, Sr 25%, O 22%"}, {"frequency_cm-1": 141, "symmetry": "Bg", "relative_intensity": null, "raman_active": true, "kinetic_energy": "Sr 74%, V 21%"}, {"frequency_cm-1": 142, "symmetry": "Ag", "relative_intensity": null, "raman_active": true, "kinetic_energy": "Sr 98%"}, {"frequency_cm-1": 142, "symmetry": "Au (∥ b)", "relative_intensity": 1, "raman_active": false, "kinetic_energy": "V 48%, Sr 43%"}, {"frequency_cm-1": 152, "symmetry": "Ag", "relative_intensity": null, "raman_active": true, "kinetic_energy": "Sr 97%"}, {"frequency_cm-1": 170, "symmetry": "Bu (⊥ b)", "relative_intensity": 15, "raman_active": false, "kinetic_energy": "V 52%, Sr 33%, O 15%"}, {"frequency_cm-1": 176, "symmetry": "Au (∥ b)", "relative_intensity": 53, "raman_active": false, "kinetic_energy": "O 68%, V 18%"}, {"frequency_cm-1": 181, "symmetry": "Bu (⊥ b)", "relative_intensity": 27, "raman_active": false, "kinetic_energy": "Sr 47%, O 41%"}, {"frequency_cm-1": 226, "symmetry": "Bg", "relative_intensity": null, "raman_active": true, "kinetic_energy": "O 68%, V 19%"}, {"frequency_cm-1": 226, "symmetry": "Ag", "relative_intensity": null, "raman_active": true, "kinetic_energy": "O 99%"}, {"frequency_cm-1": 235, "symmetry": "Bu (⊥ b)", "relative_intensity": 98, "raman_active": false, "kinetic_energy": "O 58%, V 38%"}, {"frequency_cm-1": 270, "symmetry": "Au (∥ b)", "relative_intensity": 26, "raman_active": false, "kinetic_energy": "V 61%, O 36%"}, {"frequency_cm-1": 297, "symmetry": "Bg", "relative_intensity": null, "raman_active": true, "kinetic_energy": "V 56%, O 36%"}, {"frequency_cm-1": 297, "symmetry": "Bu (⊥ b)", "relative_intensity": 4, "raman_active": false, "kinetic_energy": "O 70%, V 18%"}, {"frequency_cm-1": 308, "symmetry": "Ag", "relative_intensity": null, "raman_active": true, "kinetic_energy": "O 79%, V 21%"}, {"frequency_cm-1": 341, "symmetry": "Au (∥ b)", "relative_intensity": 29, "raman_active": false, "kinetic_energy": "O 87%"}, {"frequency_cm-1": 341, "symmetry": "Bg", "relative_intensity": null, "raman_active": true, "kinetic_energy": "O 77%, V 22%"}, {"frequency_cm-1": 341, "symmetry": "Bu (⊥ b)", "relative_intensity": 9, "raman_active": false, "kinetic_energy": "O 87%"}, {"frequency_cm-1": 365, "symmetry": "Ag", "relative_intensity": null, "raman_active": true, "kinetic_energy": "O 77%, V 21%"}, {"frequency_cm-1": 398, "symmetry": "Ag", "relative_intensity": null, "raman_active": true, "kinetic_energy": "O 65%, V 34%"}, {"frequency_cm-1": 416, "symmetry": "Bu (⊥ b)", "relative_intensity": 19, "raman_active": false, "kinetic_energy": "V 64%, O 35%"}, {"frequency_cm-1": 427, "symmetry": "Bg", "relative_intensity": null, "raman_active": true, "kinetic_energy": "O 93%", "motion": "stretches V–O"}, {"frequency_cm-1": 454, "symmetry": "Au (∥ b)", "relative_intensity": 83, "raman_active": false, "kinetic_energy": "O 87%", "motion": "stretches V–O"}, {"frequency_cm-1": 489, "symmetry": "Bu (⊥ b)", "relative_intensity": 2, "raman_active": false, "kinetic_energy": "O 98%", "motion": "stretches V–O"}, {"frequency_cm-1": 502, "symmetry": "Bg", "relative_intensity": null, "raman_active": true, "kinetic_energy": "O 96%", "motion": "stretches V–O"}, {"frequency_cm-1": 531, "symmetry": "Au (∥ b)", "relative_intensity": 0, "raman_active": false, "kinetic_energy": "O 87%", "motion": "stretches V–O"}, {"frequency_cm-1": 550, "symmetry": "Bu (⊥ b)", "relative_intensity": 100, "raman_active": false, "kinetic_energy": "O 67%, V 33%", "motion": "stretches V–O"}, {"frequency_cm-1": 556, "symmetry": "Ag", "relative_intensity": null, "raman_active": true, "kinetic_energy": "O 94%"}, {"frequency_cm-1": 561, "symmetry": "Bg", "relative_intensity": null, "raman_active": true, "kinetic_energy": "O 78%, V 22%", "motion": "stretches V–O"}, {"frequency_cm-1": 608, "symmetry": "Bu (⊥ b)", "relative_intensity": 75, "raman_active": false, "kinetic_energy": "O 65%, V 35%", "motion": "stretches V–O"}, {"frequency_cm-1": 612, "symmetry": "Ag", "relative_intensity": null, "raman_active": true, "kinetic_energy": "O 85%, V 15%", "motion": "stretches V–O"}, {"frequency_cm-1": 633, "symmetry": "Au (∥ b)", "relative_intensity": 1, "raman_active": false, "kinetic_energy": "O 99%", "motion": "stretches V–O"}, {"frequency_cm-1": 636, "symmetry": "Bu (⊥ b)", "relative_intensity": 19, "raman_active": false, "kinetic_energy": "O 86%", "motion": "stretches V–O"}, {"frequency_cm-1": 678, "symmetry": "Ag", "relative_intensity": null, "raman_active": true, "kinetic_energy": "O 100%", "motion": "stretches V–O"}, {"frequency_cm-1": 717, "symmetry": "Ag", "relative_intensity": null, "raman_active": true, "kinetic_energy": "O 99%", "motion": "stretches V–O"}]}, "ground_state": {"method": "r²SCAN+U", "program": "dft", "energy_above_hull_meV_per_atom": 71, "magnetic_order": "ferromagnetic", "kind_of_order_is_decided_in_this_method": false}, "notes_on_the_results": {"notes": ["The second strongest line, at 235 cm⁻¹, is 98% as strong as the strongest, so a small error could make them change places.", "The Born charges, as means over directions and each element's atoms, are 2.71 for Sr, 4.53 for V and −2.38 for O. A line's dipole needn't follow from the mean Born charges, since their principal values run from 2.17 to 3.66 for Sr, from 2.03 to 7.95 for V and from −3.74 to −1.08 for O.", "The remaining notes are on the crystal's structure and ground state.", "The magnetic order is undecided, since the lowest states are too close to rank with confidence.", "The gap depends on the order: in r²SCAN+U and on the same k-points, another state, with opposed spins and no net moment, has a gap that is 0.06 eV wider."]}, "run_times": {"this_property": ["r²SCAN+U finite-difference Γ-point phonons with their ground state (13 atoms, 135 k-points, spin-polarised): 3.3 min on 16 vCPUs (AMD EPYC).", "r²SCAN+U single point with Berry-phase polarisation, 24 runs (13 atoms, 288 k-points, spin-polarised): 14 to 50 s each on 16 vCPUs (AMD EPYC), summing to 12 min.", "HSE06 single point (13 atoms, 48 k-points, spin-polarised): 2.2 min on 16 vCPUs (AMD EPYC).", "HSE06 DFPT permittivity and Born charges with their ground state (13 atoms, 48 k-points, further k-points of its own for the field's response, spin-polarised): 2.7 min on 32 vCPUs (AMD EPYC).", "Together these used 6.1 vCPU-hours."]}}